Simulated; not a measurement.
{"material": "amorphous Si₅₁H₄₉ at 1.882 g/cm³", "family": "covalent amorphous films", "design": {"base": "Si", "second": "H", "second_percent": 49, "third": null, "third_percent": 0, "fourth": null, "fourth_percent": 0, "packing": 93}, "nominal_atomic_percent": {"H": 49.0, "Si": 51.0}, "method": "One cell of this glass, which learned potentials quenched from the melt and DFT then relaxed. One cell's values scatter about the glass's. Springs hindered gas molecules from forming while it was hot, and where there is Si they also hinder any O from bonding to C or H. The density is an input. So fast a quench leaves far more dangling bonds than a real film has, and the composition may really crystallise or unmix. VASP then calculated the cells in r²SCAN+rVV10 at one k-point, without spin. A cell counts as relaxed if no force is over 0.15 eV/Å. A learned potential proposes how the ions follow a strain or a field, and directions in which it slides are pinned. That can leave one cell's modulus a fifth too high. The moduli are Voigt's averages, an upper bound. Neighbours are counted within 0.4 Å of the sum of their covalent radii but not across four-membered rings, and their means are over the atoms other than hydrogen. The mean bond length averages each kind of bond's median, and leaves out bonds to hydrogen. The formation energy is from the elements' crystals and molecules, whose runs had their own cutoff and k-meshes, with no correction. The electrons' responses are plain r²SCAN's. The spectrum is of independent electrons on a finer mesh, with the empty bands raised by HSE06's shift. The index is at 633 nm, from ε∞ in a finite field, with that spectrum's dispersion. A defect's absorption can pull a cell's index below √ε∞.", "check_against_measurements": {"summary": "Against measurements on deposited films, at their measured densities, this method's mean error, and its root-mean-square error in a change, were: Young's modulus 15% high and 31% (9 cases, and 4 with no value); index 31% high and 76% (10 cases, and 7 with no value); dielectric constant κ 4% low and 23% (13 cases, and 1 with no value). Over amorphous materials of all sorts, they were 1% high and 2% for 50 bond lengths, and 1% high and 13% for 53 coordination numbers. The index did no better than predicting no change. No formation energy or thermal conductivity was compared.", "properties": {"Young's modulus": {"bar": "missed, with an error in a change of 31%, against a bar of 22% and 143% for predicting no change", "least_change_taken_as_resolved": "37%"}, "dielectric constant κ": {"bar": "missed, with an error in a change of 23%, against a bar of 15% and 40% for predicting no change", "least_change_taken_as_resolved": "27%"}, "mean bond length": {"bar": "missed, with an error in a change of 2.7% among films, against a bar of 2% and 22% for predicting no change", "least_change_taken_as_resolved": "4%"}, "mean coordination number": {"bar": "missed, with an error in a change of 13% (15% among films), against a bar of 10% and 69% for predicting no change", "least_change_taken_as_resolved": "17%"}}, "failed": {"refractive index": "an error in a change of 76%, against a bar of 3.5% and 18% for predicting no change"}}, "atoms_in_the_cell": {"H": 74, "Si": 77}, "density_g_per_cm3": 1.882, "youngs_modulus_gpa": 50.483, "mean_coordination": 4.013, "mean_bond_length_angstrom": 2.324, "formation_energy_ev_per_atom": 0.177, "pressure_gpa": 3.959, "bulk_modulus_gpa": 44.729, "shear_modulus_gpa": 19.241, "failures": [], "structure_from_the_learned_potential": {"cubic_cell_side_angstrom": 12.544, "positions_angstrom": {"H": [[5.544, 10.77, 11.18], [6.181, 10.741, 7.008], [1.296, 7.058, 10.268], [9.693, 5.264, 5.258], [11.951, 11.281, 5.315], [0.893, 5.976, 4.573], [2.1, 8.082, 4.084], [10.228, 5.36, 1.65], [12.104, 8.717, 10.864], [2.851, 1.55, 11.856], [6.956, 10.745, 0.515], [5.584, 3.473, 8.919], [0.832, 8.943, 5.851], [12.198, 6.917, 6.87], [7.322, 12.087, 8.977], [8.519, 0.219, 6.856], [4.71, 8.073, 6.493], [2.871, 10.918, 10.348], [6.949, 7.292, 1.809], [4.234, 10.323, 8.445], [5.206, 10.075, 4.477], [8.242, 7.873, 10.266], [3.39, 3.942, 4.653], [12.194, 2.509, 4.785], [9.82, 9.211, 5.273], [1.379, 4.035, 5.065], [8.055, 9.838, 8.095], [10.178, 8.344, 11.467], [6.69, 5.158, 12.153], [8.011, 9.207, 2.749], [5.872, 1.374, 8.942], [10.015, 4.036, 6.263], [6.176, 8.159, 11.645], [6.681, 5.622, 4.459], [11.856, 4.507, 3.543], [6.575, 9.387, 9.629], [4.395, 8.676, 10.196], [1.913, 7.211, 6.109], [8.244, 5.61, 2.727], [4.91, 0.443, 3.519], [5.691, 6.473, 0.446], [3.451, 11.465, 4.329], [11.967, 5.649, 9.261], [11.231, 9.637, 6.689], [7.65, 2.258, 6.911], [0.293, 8.871, 8.221], [10.179, 7.367, 1.044], [10.73, 1.812, 9.324], [12.474, 1.535, 7.22], [6.257, 0.296, 7.292], [10.727, 0.416, 6.264], [6.505, 4.453, 6.82], [12.302, 6.718, 11.332], [3.263, 9.508, 0.702], [3.64, 7.336, 12.151], [3.881, 6.932, 5.07], [9.695, 10.041, 9.326], [8.313, 1.568, 4.692], [3.011, 9.119, 6.761], [2.691, 8.393, 8.936], [8.198, 3.968, 4.537], [5.979, 1.675, 5.399], [5.629, 3.738, 1.148], [8.245, 7.327, 8.247], [11.826, 8.603, 4.653], [6.828, 12.028, 5.098], [11.513, 2.177, 2.62], [1.568, 10.009, 4.182], [5.571, 3.369, 5.002], [8.147, 7.754, 0.095], [8.226, 9.955, 11.287], [4.824, 5.566, 5.585], [10.323, 8.407, 8.108], [4.638, 12.071, 9.753]], "Si": [[1.534, 3.974, 11.563], [1.045, 6.566, 1.67], [4.209, 2.103, 11.536], [9.427, 6.695, 5.503], [6.869, 4.177, 9.15], [5.956, 1.152, 2.73], [7.444, 4.179, 11.347], [0.966, 10.619, 2.966], [0.129, 9.622, 6.942], [8.88, 2.602, 1.88], [8.225, 0.959, 3.335], [2.135, 7.029, 9.06], [9.493, 5.216, 11.182], [6.936, 8.209, 2.967], [4.076, 10.478, 1.5], [2.106, 1.896, 2.666], [1.408, 4.289, 6.517], [1.023, 2.289, 0.618], [0.585, 1.412, 4.424], [11.88, 11.958, 3.993], [10.836, 0.881, 12.072], [3.146, 5.874, 2.232], [12.406, 5.889, 3.527], [3.453, 3.836, 7.535], [2.791, 1.778, 8.292], [9.563, 11.637, 3.464], [1.957, 0.802, 6.277], [0.453, 8.814, 1.484], [10.511, 5.4, 9.072], [8.495, 0.396, 9.311], [8.999, 7.46, 11.471], [11.912, 1.383, 10.125], [5.956, 6.382, 8.801], [9.646, 7.137, 7.802], [10.945, 7.591, 4.033], [10.803, 4.671, 0.465], [1.525, 11.175, 10.928], [3.467, 3.768, 3.189], [5.653, 1.066, 0.456], [7.854, 4.241, 3.13], [6.099, 7.661, 6.802], [3.444, 7.545, 3.813], [5.213, 4.254, 6.115], [1.223, 12.532, 0.229], [4.925, 9.249, 3.274], [12.47, 11.852, 9.387], [5.818, 8.259, 10.217], [8.644, 0.55, 11.555], [2.524, 12.122, 2.073], [9.91, 10.53, 1.499], [11.194, 2.484, 1.182], [1.097, 2.753, 9.63], [4.268, 6.153, 0.264], [5.863, 0.291, 5.878], [7.223, 9.705, 6.881], [7.579, 2.244, 0.032], [3.743, 11.992, 5.685], [8.41, 10.955, 12.361], [0.169, 5.683, 12.296], [1.066, 6.489, 7.075], [10.273, 3.594, 7.654], [3.837, 5.442, 9.184], [9.759, 11.942, 6.748], [10.728, 8.429, 1.914], [5.693, 3.47, 2.619], [11.651, 11.434, 0.274], [3.796, 4.428, 11.316], [8.314, 2.517, 8.212], [3.241, 10.454, 7.356], [8.899, 10.366, 5.311], [1.181, 11.554, 7.495], [7.202, 6.941, 4.907], [4.582, 0.986, 9.533], [5.566, 11.363, 12.535], [10.236, 11.366, 8.937], [12.457, 2.966, 7.647], [0.201, 9.599, 11.865]]}}, "structure_relaxed_by_dft": {"cubic_cell_side_angstrom": 12.544, "positions_angstrom": {"H": [[5.638, 10.762, 11.131], [6.154, 10.731, 7.071], [1.32, 7.065, 10.251], [9.611, 5.262, 5.209], [11.934, 11.232, 5.33], [0.868, 5.916, 4.563], [2.086, 8.049, 4.068], [10.236, 5.392, 1.578], [12.094, 8.733, 10.872], [2.92, 1.487, 11.65], [6.944, 10.7, 0.605], [5.572, 3.487, 8.986], [0.797, 8.939, 5.928], [12.219, 6.919, 6.854], [7.306, 12.131, 8.988], [8.531, 0.349, 6.815], [4.67, 8.076, 6.593], [2.851, 11.032, 10.349], [7.117, 7.352, 1.797], [4.197, 10.274, 8.444], [5.154, 10.051, 4.392], [8.288, 7.901, 10.208], [3.417, 3.797, 4.743], [12.114, 2.46, 4.851], [9.855, 9.25, 5.41], [1.396, 3.976, 5.066], [8.059, 9.799, 8.141], [10.235, 8.362, 11.436], [6.759, 5.221, 12.226], [8.002, 9.312, 2.871], [5.885, 1.413, 8.723], [10.037, 4.038, 6.243], [6.21, 8.114, 11.684], [6.592, 5.68, 4.427], [11.801, 4.48, 3.489], [6.556, 9.38, 9.664], [4.378, 8.623, 10.262], [1.968, 7.178, 6.08], [8.192, 5.591, 2.737], [4.87, 0.405, 3.474], [5.691, 6.47, 0.525], [3.434, 11.417, 4.336], [11.995, 5.635, 9.237], [11.196, 9.632, 6.772], [7.583, 2.291, 6.903], [0.298, 8.911, 8.309], [10.173, 7.368, 1.046], [10.7, 1.994, 9.426], [12.508, 1.514, 7.231], [6.328, 0.232, 7.223], [10.751, 0.473, 6.179], [6.49, 4.57, 6.867], [12.367, 6.755, 11.317], [3.233, 9.577, 0.604], [3.584, 7.254, 12.235], [3.959, 7.004, 5.076], [9.682, 10.087, 9.246], [8.237, 1.525, 4.72], [2.936, 9.125, 6.725], [2.735, 8.386, 8.902], [8.086, 3.965, 4.592], [5.936, 1.619, 5.327], [5.563, 3.741, 1.149], [8.206, 7.142, 8.216], [11.875, 8.573, 4.657], [6.759, 11.933, 5.004], [11.594, 2.201, 2.677], [1.544, 9.961, 4.219], [5.658, 3.318, 5.089], [8.189, 7.781, 0.053], [8.242, 10.036, 11.263], [4.756, 5.524, 5.534], [10.196, 8.427, 8.109], [4.749, 12.05, 9.631]], "Si": [[1.599, 3.97, 11.561], [1.054, 6.533, 1.672], [4.274, 2.078, 11.426], [9.398, 6.699, 5.48], [6.874, 4.176, 9.199], [5.929, 1.12, 2.708], [7.468, 4.22, 11.396], [0.971, 10.577, 2.986], [0.101, 9.641, 7.017], [8.934, 2.6, 1.945], [8.182, 0.952, 3.342], [2.162, 7.026, 9.04], [9.533, 5.233, 11.17], [6.965, 8.25, 2.966], [4.068, 10.508, 1.429], [2.099, 1.875, 2.652], [1.412, 4.277, 6.513], [1.043, 2.319, 0.614], [0.515, 1.405, 4.382], [11.866, 11.911, 3.998], [10.838, 0.898, 12.136], [3.131, 5.784, 2.287], [12.375, 5.855, 3.512], [3.459, 3.82, 7.532], [2.785, 1.746, 8.274], [9.523, 11.623, 3.491], [1.923, 0.796, 6.231], [0.463, 8.792, 1.472], [10.536, 5.372, 9.052], [8.488, 0.428, 9.344], [9.039, 7.492, 11.422], [11.871, 1.453, 10.184], [6.003, 6.383, 8.819], [9.629, 7.101, 7.784], [10.952, 7.589, 4.039], [10.853, 4.66, 0.436], [1.493, 11.233, 10.927], [3.475, 3.688, 3.268], [5.669, 1.079, 0.426], [7.829, 4.21, 3.154], [6.08, 7.675, 6.826], [3.441, 7.518, 3.797], [5.23, 4.263, 6.129], [1.239, 0.034, 0.244], [4.901, 9.223, 3.177], [12.433, 11.942, 9.384], [5.815, 8.242, 10.263], [8.642, 0.621, 11.588], [2.511, 12.104, 2.101], [9.889, 10.531, 1.513], [11.254, 2.517, 1.23], [1.105, 2.734, 9.64], [4.278, 6.084, 0.321], [5.862, 0.237, 5.828], [7.216, 9.714, 6.924], [7.591, 2.301, 0.112], [3.724, 11.974, 5.685], [8.387, 11.01, 12.373], [0.211, 5.685, 12.258], [1.088, 6.483, 7.048], [10.277, 3.569, 7.629], [3.87, 5.436, 9.175], [9.755, 12.048, 6.718], [10.722, 8.428, 1.916], [5.686, 3.444, 2.617], [11.661, 11.452, 0.324], [3.865, 4.411, 11.299], [8.293, 2.524, 8.194], [3.21, 10.443, 7.348], [8.898, 10.38, 5.374], [1.168, 11.588, 7.517], [7.157, 6.973, 4.906], [4.661, 0.97, 9.412], [5.629, 11.371, 12.481], [10.222, 11.429, 8.9], [12.474, 2.953, 7.646], [0.193, 9.63, 11.863]]}}, "run_times": ["melt and quenches on learned NEPs in LAMMPS, and an anneal on PET-MAD-S 1.6, 6 runs (151 atoms): 7,262 to 8,896 s each on 4 vCPUs (AMD EPYC).", "r²SCAN+rVV10 relaxation in VASP, 6 runs (151 atoms): 440 to 1,036 s each on 16 vCPUs (AMD EPYC, Intel Xeon).", "r²SCAN response to a field in VASP, with no result: 1,629 s on 16 vCPUs (Intel Xeon).", "r²SCAN+rVV10 elastic constants in VASP, 6 runs (151 atoms): 670 to 1,041 s each on 16 vCPUs (AMD EPYC, Intel Xeon).", "HSE06 levels in VASP, 4 runs (151 atoms): 60 to 95 s each on 16 vCPUs (AMD EPYC, Intel Xeon).", "r²SCAN optical spectrum in VASP, 4 runs (151 atoms): 255 to 306 s each on 16 vCPUs (AMD EPYC, Intel Xeon).", "r²SCAN response to a field in VASP, 3 runs (151 atoms): 581 to 964 s each on 16 vCPUs (AMD EPYC, Intel Xeon).", "r²SCAN+rVV10 force constants in VASP, 3 runs (151 atoms): 457 to 588 s each on 16 vCPUs (AMD EPYC, Intel Xeon)."]}